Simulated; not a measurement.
{"formula": "Y3Rh2Zn9", "space_group": "Immm", "property": "plasma frequency and Fermi velocity", "method": {"name": "r²SCAN", "program": "The DFT code and BoltzTraP2 26.3.1", "known_error": "In our tests on 28 metals, its plasma frequencies missed the measured ones by 13% in the median and were mostly too high, most of all in the magnets Fe and FeSn, at 1.7 and 2.6 times the measured."}, "notes": ["BoltzTraP2 interpolated the bands from 2493 irreducible k-points. The sums over the Fermi surface are at 300 K, without spin–orbit coupling. The plasma frequency is Drude's, unscreened. All electrons are taken to have one mean free path λ, which isn't calculated. Correlations that make electrons heavier are left out."], "structure": {"cell": {"a": 4.274, "b": 8.913, "c": 12.659}, "sites": [["Y", "2a", 0, 0, 0], ["Y", "4i", 0, 0, 0.3075], ["Rh", "4h", 0, 0.1871, 0.5], ["Zn", "2d", 0.5, 0, 0.5], ["Zn", "8l", 0, 0.2789, 0.1262], ["Zn", "8l", 0, 0.3589, 0.3358]], "relaxed_in": "r²SCAN", "starting_structure": "a calculated one from the Alexandria database"}, "values": {"plasma_frequency_eV": 3.71, "rms_fermi_velocity_1e5_m_per_s": 4.06, "resistivity_times_mean_free_path_1e-16_ohm_m2": 15.9, "lowest_plasma_frequency_eV": 2.77, "highest_plasma_frequency_eV": 4.4, "resistivity_times_mean_free_path_along_best_axis_1e-16_ohm_m2": 11.7, "resistivity_times_mean_free_path_along_worst_axis_1e-16_ohm_m2": 25.7}, "ground_state": {"method": "r²SCAN", "program": "dft", "energy_above_hull_meV_per_atom": 32, "magnetic_order": "none"}, "notes_on_the_results": {"notes": ["The plasma frequency is 4.40 eV along a, 3.77 along c and 2.77 along b, with a root mean square of 3.71. On their own k-mesh, these sums have 0.55 states per eV and atom at the Fermi level.", "The resistivity times λ is 11.7 × 10⁻¹⁶ Ω m² along a, 15.7 along c and 25.7 along b, with a harmonic mean of 15.9."]}, "run_times": {"this_property": ["r²SCAN single point with band energies, 10 runs (14 atoms, 288 k-points): from 11 s (bands at 64 k-points) to 55 s (bands at 1,031 k-points) on 16 vCPUs (AMD EPYC), summing to 5.4 min.", "BoltzTraP2, band interpolation and Boltzmann transport, 5 runs (14 atoms, 8 bands): from 3 s (64 irreducible k-points) to 38 s (2,493 irreducible k-points) on 4 vCPUs (AMD EPYC), summing to 57 s.", "Together these used 91 vCPU-minutes."]}}